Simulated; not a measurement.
{"film": "hydrogenated amorphous silicon carbonitride (SiCN:H) with 39% H", "guest": "Y", "charge": "+1", "method": "Plane-wave PAW DFT in our DFT code, at Γ, in fixed periodic cells with one added atom of the guest. Many starts were proposed by a learned potential, and r²SCAN found every structure here, with a cutoff of 330 eV, coarse grids and a held total spin. Energies are single points at those structures, with a free spin and the program's search for lower electronic states, in r²SCAN, r²SCAN+rVV10 and PBEsol at 570 eV, and in HSE06 and DD-PBE0 at 510 eV. (The cutoffs are smooth, and the program's warnings quote their upper ends, 10% higher.) Another method may prefer another site, spin or path than r²SCAN's. DD-PBE0 is PBE0 with 1/ε∞ of exact exchange, here 0.3. A full shell with a wide gap was tested for a magnetic state only in r²SCAN. There is no spin–orbit coupling, and no thermal or zero-point term. A cell's highest filled and lowest empty Kohn–Sham levels are given where they lie at the guest, shifted for its images, which can put them outside the gap.", "cells": "The film is modelled by 5 periodic cells, with no surface, which were chosen from 12 for a low energy and a wide gap. Each was built from chosen groups, with no dangling bond, by Wooten, Winer and Weaire's bond switching on our own rough springs, at a chosen 1.9 g/cm³, so its chemistry is assumed, and a deposited film has more defects. The learned potential PET-MAD-S 1.6 then relaxed each, with or without a brief anneal, and kept whichever of 50 or more local disturbances lowered it, and r²SCAN+rVV10 relaxed it to zero stress. This record uses 4 of them.", "check_against_measurements": "This film and charge haven't been checked. In the method's main check, which it missed, singly charged ions' barriers in SiO₂ and As₂Se₃ were about a quarter too low. Six looser comparisons were from 56% too low to 31% too high, and four disputed or doubtful measurements were missed by factors of 2 to 9.", "known_errors": "Cells' barriers scatter by a median 21% of their mean. A missed chain leaves a barrier too high, and a missed site too low. Searched twice as hard from another seed, 11 barriers under 2.8 eV moved by a mean of 7% (37% at worst). Higher ones are usually too high: 11 moved by a mean of 12% (39% at worst), mostly downwards. The RPA, at r²SCAN's structures, differed from 113 full shells' barriers by a mean of 4%, and VASP's r²SCAN from 14 barriers by 1%. In cells four times as large, 9 barriers at charge +1 moved by a mean of 1.4%, and 3 other saddles weren't found again. Real films have rarer and deeper traps, and other defects, than a few small cells do.", "film_alone": {"atoms_in_a_cell": {"Si": 36, "N": 22, "C": 28, "H": 54}, "density_g_per_cm3": 1.89, "r²SCAN_permittivity_at_Γ_as_a_median_of_three_cells": {"static": 4.92, "optical": 3.31}, "gap_at_Γ_eV": {"r²SCAN": 4.04, "r²SCAN+rVV10": 3.95, "PBEsol": 3.52, "HSE06": 4.76, "DD-PBE0": 5.89}}, "definitions": "A cell's barrier is the highest top on the lowest chain of hops found that takes the guest from its lowest site to a site at least 10 Å away, and counts from the lowest site. The search, in r²SCAN, pulled the guest from the low sites in many directions, ran elastic bands between some of them, converged the saddles that mattered, and relaxed to both sides of each. The other methods were run only at the first site and r²SCAN's one or two highest tops, so they can miss their own highest. It's that atom's own barrier, with no field and no other defect. The charge is the whole cell's, and the barrier has no correction for its images. The film's strain energy is that of its atoms as they stand, with the guest taken away, over the untouched film. Its lasting change compares the last site with the first, each emptied and relaxed. Two of the film's atoms count as bonded up to 0.33 Å over their covalent radii's sum, unless both are Si, Ge, B or P and they share two or more N, O or C neighbours. A bond is listed as broken or made only if their distance also changes by over 0.5 Å, and a metal's contacts with metals, Si or Ge aren't listed.", "this_charge's_mean_energy_over_the_stablest_at_mid-gap_eV": {"r²SCAN": 0.0, "HSE06": 0.0}, "mean_barrier_eV": {"r²SCAN": 3.59, "r²SCAN+rVV10": 3.57, "PBEsol": 3.48, "HSE06": 3.64, "DD-PBE0": 3.7}, "methods_spread_percent_of_r²SCAN's": 6, "methods_agree_on_the_cells'_order": true, "rates": {"about": "log₁₀ of the rate a second of such a move, from each method's mean barrier, with an assumed prefactor of 10¹³ a second, no field, and the film and the charge unchanged. An error of 0.2 eV is 1.5 powers of ten at 400 °C.", "100 °C": {"r²SCAN": -35.5, "r²SCAN+rVV10": -35.2, "PBEsol": -34.0, "HSE06": -36.2, "DD-PBE0": -37.0, "r²SCAN's_slowest_and_fastest_cells": [-49.3, -26.6]}, "400 °C": {"r²SCAN": -13.9, "r²SCAN+rVV10": -13.7, "PBEsol": -13.1, "HSE06": -14.3, "DD-PBE0": -14.7, "r²SCAN's_slowest_and_fastest_cells": [-21.5, -9.0]}}, "by_cell": {"cell 1": {"search": "10 paths that a learned potential proposed, 391 pulls (77 of them drawing together atoms of the film that had lost a bond) and 12 bands met 237 sites and 73 converged saddles, in 27,503 force calls, of which the last 7,391 gained little or nothing.", "barrier_eV": {"r²SCAN": 2.93, "r²SCAN+rVV10": 2.96, "PBEsol": 2.96, "HSE06": 2.92, "DD-PBE0": 2.95, "r²SCAN in VASP 6.6.1": 2.94}, "r²SCAN": {"lowest_site": {"film's_bonds_changed": {"broken": {"Si–C": 1, "Si–H": 1, "N–H": 1}, "made": {"Si–H": 2}}, "neighbours_Å": "H 2.12, N 2.28, H 2.29, C 2.35, N 2.50, N 2.56, N 2.60, H 2.62", "guest's_Bader_charge_e": 2.04, "cell's_moment_μB": 0, "lowest_empty_level": {"over_the_film's_valence_edge_eV": 3.1, "share_on_the_guest": 0.31}, "film's_strain_energy_eV": 5.61, "atoms_within_3.6_Å_of_the_guest_xyz": "H -1.23 0.72 -1.56; N 2.16 0.65 0.28; H -1.12 1.78 0.91; C -0.11 -1.49 -1.81; N 1.08 -1.57 1.62; N -2.43 -0.80 0.02; N 1.09 1.19 -2.04; H -0.86 0.14 2.47; H 1.11 -2.27 0.87; H 0.80 -2.10 -1.76; H -2.30 -1.80 -0.11; Si 2.50 -0.46 1.49; Si -2.55 0.02 -1.52; Si 0.47 -0.14 -2.98; Si 2.46 1.68 -1.05; H 0.62 2.01 -2.42; C -1.74 -0.43 2.80; H -1.41 -1.48 2.88; Si -3.16 -0.42 1.55"}, "highest_top": {"distance_from_the_lowest_site_Å": 7.7, "film's_bonds_changed_since_then": {"broken": {"Si–H": 2, "C–H": 1}, "made": {"Si–C": 1, "Si–H": 1, "N–H": 1}}, "neighbours_Å": "H 1.98, C 2.30, N 2.33, H 2.49, H 2.62, H 2.63", "guest's_Bader_charge_e": 2.03, "cell's_moment_μB": 0, "lowest_empty_level": {"over_the_film's_valence_edge_eV": 2.27, "share_on_the_guest": 0.46}, "film's_strain_energy_eV": 5.66, "atoms_within_3.6_Å_of_the_guest_xyz": "H -1.72 -0.79 0.58; C 2.04 -1.04 0.26; N 0.96 1.81 1.13; H 0.31 -1.30 2.10; H -2.01 1.25 1.13; H 0.93 1.24 -2.12; H 1.78 -1.96 -0.25; H -2.16 1.51 -1.09; H -1.94 -2.08 -1.11; C 1.03 2.28 -1.75; H 2.99 -0.65 -0.10; Si 1.86 -1.38 2.01; Si 2.05 2.48 -0.17; C -1.80 2.07 1.84; Si -0.32 3.10 1.31; C -1.98 2.03 -2.03; H 1.94 -2.05 -2.09; H -1.55 1.56 2.78; H -1.77 1.30 -2.81; Si 1.73 1.49 2.77"}, "hops": [{"top_eV": 1.44, "neighbours_at_the_top_Å": "H 1.96, N 2.22, H 2.29, H 2.36, N 2.45, N 2.63, H 2.72", "next_site_eV": 1.03, "neighbours_there_Å": "H 1.94, N 2.27, N 2.39, H 2.44, H 2.45, N 2.57, H 2.59, H 2.75", "guest_moves_Å": 1.5, "film's_largest_move_Å": 1.8}, {"top_eV": 1.49, "neighbours_at_the_top_Å": "H 2.02, H 2.05, N 2.27, H 2.39, H 2.43, N 2.44, N 2.76", "next_site_eV": 0.86, "neighbours_there_Å": "H 1.99, N 2.24, H 2.51, H 2.53, N 2.65, N 2.66, N 2.76, N 2.91", "guest_moves_Å": 0.9, "film's_largest_move_Å": 3.6, "lesser_sites_passed": 3}, {"top_eV": 2.53, "neighbours_at_the_top_Å": "H 1.98, N 2.15, H 2.29, H 2.46, H 2.52, H 2.62", "next_site_eV": 0.87, "neighbours_there_Å": "H 1.99, N 2.26, N 2.33, H 2.42, H 2.47, N 2.61, H 2.67", "guest_moves_Å": 4.5, "film's_largest_move_Å": 3.6, "lesser_sites_passed": 3}, {"top_eV": 1.3, "neighbours_at_the_top_Å": "H 2.07, H 2.11, N 2.29, N 2.33, N 2.47, H 2.50, N 3.03, N 3.08", "next_site_eV": 0.77, "neighbours_there_Å": "N 2.29, N 2.37, C 2.40, N 2.41, H 2.55, H 2.60, N 3.02, N 3.10", "guest_moves_Å": 0.3, "film's_largest_move_Å": 2.9, "lesser_sites_passed": 1}, {"top_eV": 2.93, "neighbours_at_the_top_Å": "H 1.98, C 2.30, N 2.33, H 2.49, H 2.62, H 2.63", "next_site_eV": 2.04, "neighbours_there_Å": "H 1.96, C 2.32, H 2.38, N 2.69, H 2.70, N 3.16", "guest_moves_Å": 3.4, "film's_largest_move_Å": 4.8, "lesser_sites_passed": 4}, {"top_eV": 2.77, "neighbours_at_the_top_Å": "H 1.96, H 2.29, C 2.38, H 2.42, N 2.55, N 2.64", "next_site_eV": 2.37, "neighbours_there_Å": "H 2.03, H 2.38, C 2.46, H 2.48, N 2.50, H 2.50, H 2.74, N 3.04", "guest_moves_Å": 2.1, "film's_largest_move_Å": 4.6}], "film's_bonds_changed_at_the_end": {"broken": {"Si–H": 2, "C–H": 1}, "made": {"Si–C": 1, "Si–H": 1, "N–H": 1}}, "lasting_change_in_the_film_eV": -2.71}}, "cell 2": {"search": "8 paths that a learned potential proposed, 1046 pulls (334 of them drawing together atoms of the film that had lost a bond) and 21 bands met 508 sites and 127 converged saddles, in 60,307 force calls, of which the last 14,350 gained little or nothing.", "barrier_eV": {"r²SCAN": 4.61, "r²SCAN+rVV10": 4.61, "PBEsol": 4.48, "HSE06": 4.64, "DD-PBE0": 4.7}, "r²SCAN": {"lowest_site": {"film's_bonds_changed": {"broken": {"Si–N": 1, "Si–C": 1, "C–H": 1}, "made": {"Si–H": 1, "Si–N": 1}}, "neighbours_Å": "N 2.18, H 2.35, C 2.42, C 2.44, N 2.53, N 2.80", "guest's_Bader_charge_e": 2.05, "cell's_moment_μB": 0, "film's_strain_energy_eV": 5.53, "atoms_within_3.6_Å_of_the_guest_xyz": "N 0.19 -1.86 -1.12; H 0.91 1.46 1.60; C 1.30 1.27 -1.60; C -1.67 1.15 1.36; N -1.64 0.95 -1.68; N -2.18 -1.70 0.42; H 1.44 2.25 -1.12; Si -2.46 1.63 -0.22; Si -1.11 -2.76 -0.53; Si -0.21 1.46 -2.65; Si -0.40 1.91 2.33; H -0.08 -1.94 2.52; Si 1.61 -2.08 -2.11"}, "highest_top": {"distance_from_the_lowest_site_Å": 9.4, "film's_bonds_changed_since_then": {"broken": {"Si–H": 2, "Si–N": 1, "N–H": 2, "C–H": 1}, "made": {"Si–N": 1, "Si–H": 1, "Si–C": 1, "N–H": 1, "C–H": 2}}, "neighbours_Å": "H 1.95, N 2.27, H 2.31, H 2.34, H 2.58, N 2.65, N 3.13", "guest's_Bader_charge_e": 2.11, "cell's_moment_μB": 0, "lowest_empty_level": {"over_the_film's_valence_edge_eV": 1.96, "share_on_the_guest": 0.51}, "film's_strain_energy_eV": 7.57, "atoms_within_3.6_Å_of_the_guest_xyz": "H 0.96 -1.31 -1.09; N 1.68 1.44 0.49; H -2.14 0.31 0.81; H -1.28 -1.16 1.57; C -1.78 -0.20 1.73; H 2.41 0.86 0.04; H -2.28 0.30 -1.16; N -0.29 2.10 -1.59; H -1.24 -0.21 -2.57; Si 1.09 2.64 -0.64; H -0.01 1.63 -2.45; H -1.85 2.38 -0.25; C -2.22 -0.26 -2.10; N 1.42 -0.94 2.63; H 0.58 -1.32 3.05; H -2.49 -1.30 -1.94; H 1.43 -3.16 0.55; H -2.73 -0.53 2.14; Si -1.24 1.00 3.18"}, "hops": [{"top_eV": 3.54, "top_is": "the highest point of a pull or a band, as no saddle converged", "neighbours_at_the_top_Å": "H 2.14, H 2.26, C 2.35, N 2.38, N 2.53, N 2.60, H 2.75", "next_site_eV": 1.08, "neighbours_there_Å": "H 2.02, H 2.24, N 2.40, C 2.46, C 2.47, H 2.62, N 2.90", "guest_moves_Å": 0.6, "film's_largest_move_Å": 4.3, "lesser_sites_passed": 2}, {"top_eV": 3.49, "neighbours_at_the_top_Å": "H 2.32, H 2.39, N 2.42, C 2.45, N 2.47, H 2.56", "next_site_eV": 1.31, "neighbours_there_Å": "H 1.95, H 2.31, N 2.46, C 2.46, N 2.56, H 2.58, N 3.05", "guest_moves_Å": 1.3, "film's_largest_move_Å": 3.3, "lesser_sites_passed": 4}, {"top_eV": 3.71, "neighbours_at_the_top_Å": "H 1.90, H 2.31, H 2.39, H 2.40, N 2.43, N 2.63, C 2.66", "next_site_eV": 1.51, "neighbours_there_Å": "H 1.97, H 2.11, N 2.20, H 2.39, H 2.42, N 2.69, N 2.83, N 2.86", "guest_moves_Å": 1.8, "film's_largest_move_Å": 3.2, "lesser_sites_passed": 2}, {"top_eV": 3.88, "neighbours_at_the_top_Å": "H 2.03, H 2.10, H 2.22, N 2.46, N 2.65", "next_site_eV": 0.74, "neighbours_there_Å": "H 2.21, N 2.21, H 2.35, C 2.37, N 2.54, N 2.69", "guest_moves_Å": 0.7, "film's_largest_move_Å": 3.3, "lesser_sites_passed": 3}, {"top_eV": 3.97, "neighbours_at_the_top_Å": "H 1.98, H 2.08, H 2.08, H 2.26, H 2.56, N 2.75, N 2.79", "next_site_eV": 1.41, "neighbours_there_Å": "H 2.13, N 2.28, H 2.35, C 2.39, N 2.52, N 2.58", "guest_moves_Å": 0.4, "film's_largest_move_Å": 3.6, "lesser_sites_passed": 13}, {"top_eV": 4.61, "neighbours_at_the_top_Å": "H 1.95, N 2.27, H 2.31, H 2.34, H 2.58, N 2.65, N 3.13", "next_site_eV": 3.69, "neighbours_there_Å": "H 1.98, N 2.30, H 2.31, N 2.32, H 2.40, H 2.61, H 2.61, H 2.78", "guest_moves_Å": 7.8, "film's_largest_move_Å": 5.1, "lesser_sites_passed": 9}], "film's_bonds_changed_at_the_end": {"broken": {"Si–H": 2, "Si–N": 1, "N–H": 2, "C–H": 1}, "made": {"Si–N": 1, "Si–H": 1, "Si–C": 1, "N–H": 1, "C–H": 2}}, "lasting_change_in_the_film_eV": -0.67}}, "cell 3": {"search": "10 paths that a learned potential proposed, 253 pulls (62 of them drawing together atoms of the film that had lost a bond) and 8 bands met 163 sites and 37 converged saddles, in 12,663 force calls, of which the last 7,051 gained little or nothing.", "barrier_eV": {"r²SCAN": 3.6, "r²SCAN+rVV10": 3.5, "PBEsol": 3.38, "HSE06": 3.81, "DD-PBE0": 3.9}, "r²SCAN": {"lowest_site": {"film's_bonds_changed": {"broken": {"Si–N": 3}, "made": {"Si–Si": 1, "Si–N": 1}}, "neighbours_Å": "H 2.13, N 2.20, N 2.23, N 2.33, H 2.38, N 2.41, N 3.10", "guest's_Bader_charge_e": 2.09, "cell's_moment_μB": 0, "film's_strain_energy_eV": 7.04, "atoms_within_3.6_Å_of_the_guest_xyz": "H 1.95 0.73 0.47; N 1.04 0.26 -1.92; N 0.21 0.67 2.12; N -1.46 -1.79 -0.31; H 1.03 -2.06 -0.60; N -1.58 0.46 -1.76; Si 1.72 1.28 1.86; H -1.79 -2.25 0.54; Si -0.20 -2.73 -1.16; H 1.98 0.23 -2.27; Si -0.25 0.47 -3.00; Si -2.64 -0.85 -1.28; H -2.08 1.34 -1.82; N -2.44 -0.21 1.90; Si -1.27 0.85 2.90; H 3.37 0.59 -0.80"}, "highest_top": {"distance_from_the_lowest_site_Å": 3.0, "film's_bonds_changed_since_then": {"broken": {"Si–Si": 1, "Si–N": 1}, "made": {"Si–N": 3}}, "neighbours_Å": "H 2.06, H 2.39, N 2.58, H 2.65, N 2.65, H 2.67, N 2.98", "guest's_Bader_charge_e": 1.51, "cell's_moment_μB": 0.0, "guest's_Hirshfeld_moment_μB": 0.14, "highest_filled_level": {"over_the_film's_valence_edge_eV": 1.8, "share_on_the_guest": 0.26}, "lowest_empty_level": {"over_the_film's_valence_edge_eV": 2.81, "share_on_the_guest": 0.32}, "film's_strain_energy_eV": 2.24, "atoms_within_3.6_Å_of_the_guest_xyz": "H -1.11 1.57 0.75; H 0.74 2.26 -0.18; C -0.32 2.51 0.12; N 1.64 0.01 2.00; H -2.57 0.16 -0.59; N 0.68 -2.50 -0.55; H 0.82 -0.32 -2.52; H 1.16 0.64 2.64; N -1.75 -2.18 -1.02; C -0.14 -0.76 -2.88; H -1.38 0.20 2.77; H -2.40 -1.48 -1.34; Si -0.35 -2.42 -2.01; H 1.68 -2.59 -0.71; H -2.79 -0.41 1.47; H 3.18 0.42 -0.04; H -0.20 3.12 1.02; C -2.85 0.72 -1.51; H 2.13 -2.25 1.19; Si -1.54 0.68 -2.89; H 0.46 2.13 -2.63; N 0.12 -2.38 2.46; Si 1.71 -1.70 2.47; Si 0.21 -3.37 0.96; Si 3.21 0.73 1.41"}, "hops": [{"top_eV": 2.06, "neighbours_at_the_top_Å": "H 2.11, N 2.19, N 2.25, N 2.38, N 2.50, Si 2.66, H 2.68", "next_site_eV": 0.49, "neighbours_there_Å": "H 2.13, N 2.20, N 2.26, N 2.37, N 2.44", "guest_moves_Å": 0.1, "film's_largest_move_Å": 2.7}, {"top_eV": 3.6, "neighbours_at_the_top_Å": "H 2.06, H 2.39, N 2.58, H 2.65, N 2.65, H 2.67, N 2.98", "next_site_eV": 1.87, "neighbours_there_Å": "H 1.91, C 2.43, N 2.55, N 2.68, H 2.75, N 3.13", "guest_moves_Å": 3.1, "film's_largest_move_Å": 2.9, "lesser_sites_passed": 2}, {"top_eV": 3.07, "neighbours_at_the_top_Å": "H 1.94, H 2.23, H 2.26, C 2.29, H 2.53, H 2.59, Si 3.17", "next_site_eV": 1.69, "neighbours_there_Å": "H 2.04, H 2.13, H 2.26, H 2.35, H 2.37, C 2.38, N 2.43", "guest_moves_Å": 4.6, "film's_largest_move_Å": 1.9, "lesser_sites_passed": 4}, {"top_eV": 3.51, "neighbours_at_the_top_Å": "H 2.03, H 2.08, H 2.31, H 2.32, H 2.38, N 2.49, Si 2.65", "next_site_eV": 1.91, "neighbours_there_Å": "H 1.98, H 2.16, H 2.16, H 2.27, H 2.51, N 2.54, Si 2.87", "guest_moves_Å": 0.7, "film's_largest_move_Å": 1.9, "lesser_sites_passed": 2}, {"top_eV": 2.74, "neighbours_at_the_top_Å": "H 2.16, H 2.23, H 2.23, H 2.25, N 2.50, H 2.59, H 2.65, Si 2.81", "next_site_eV": 0.75, "neighbours_there_Å": "H 1.99, N 2.17, H 2.25, H 2.31, N 2.39, H 2.59", "guest_moves_Å": 2.5, "film's_largest_move_Å": 3.1, "lesser_sites_passed": 3}, {"top_eV": 2.67, "neighbours_at_the_top_Å": "H 2.00, H 2.19, N 2.21, N 2.23, H 2.56, H 2.65, N 2.67, H 2.67", "next_site_eV": 1.16, "neighbours_there_Å": "H 2.01, N 2.20, H 2.23, N 2.23, H 2.35, H 2.36, N 2.67", "guest_moves_Å": 2.2, "film's_largest_move_Å": 2.1}], "film's_bonds_changed_at_the_end": {"broken": {"Si–Si": 1, "N–H": 1}, "made": {"Si–N": 3}}, "lasting_change_in_the_film_eV": 0.12}}, "cell 4": {"search": "4 paths that a learned potential proposed, 352 pulls (35 of them drawing together atoms of the film that had lost a bond) and 12 bands met 194 sites and 55 converged saddles, in 22,603 force calls, of which the last 7,736 gained little or nothing.", "barrier_eV": {"r²SCAN": 3.21, "r²SCAN+rVV10": 3.21, "PBEsol": 3.11, "HSE06": 3.21, "DD-PBE0": 3.26}, "r²SCAN": {"lowest_site": {"film's_bonds_changed": {"broken": {"N–H": 1}}, "neighbours_Å": "H 2.02, N 2.36, H 2.39, N 2.43, N 2.64, N 2.68, H 2.70, N 2.90", "guest's_Bader_charge_e": 2.11, "cell's_moment_μB": 0, "lowest_empty_level": {"over_the_film's_valence_edge_eV": 2.86, "share_on_the_guest": 0.37}, "film's_strain_energy_eV": 5.88, "atoms_within_3.6_Å_of_the_guest_xyz": "H 1.74 0.47 -0.90; N 0.14 -0.60 2.28; H 0.03 1.76 1.63; N -2.31 -0.56 -0.51; N -0.85 -2.45 0.48; N -0.55 1.72 -1.98; H 2.02 -1.79 0.00; H 1.90 -1.33 1.71; N -2.14 1.95 0.17; Si -0.56 0.86 2.73; H 0.31 2.26 -1.91; Si -2.96 0.54 0.69; Si -0.41 -2.22 2.20; C 2.46 -1.92 0.99; H -0.36 -3.26 0.10; H -1.85 2.56 0.91; Si -2.46 -2.31 -0.22; C -2.42 0.55 2.41; Si -2.01 2.58 -1.41; H -1.36 -1.53 -2.95"}, "highest_top": {"distance_from_the_lowest_site_Å": 6.1, "film's_bonds_changed_since_then": "none", "neighbours_Å": "H 1.98, H 2.11, H 2.13, N 2.46, N 3.10, N 3.15", "guest's_Bader_charge_e": 2.08, "cell's_moment_μB": 0, "lowest_empty_level": {"over_the_film's_valence_edge_eV": 2.0, "share_on_the_guest": 0.48}, "film's_strain_energy_eV": 6.29, "atoms_within_3.6_Å_of_the_guest_xyz": "H 1.64 0.05 1.11; H -0.31 -1.98 -0.67; H -0.17 2.11 -0.22; C -1.25 2.00 -0.43; N -1.02 -0.21 -2.23; Si -1.42 -1.79 -1.76; N 0.86 1.48 -2.58; Si -1.84 1.37 -2.11; N -2.94 0.16 1.12; Si -2.39 1.84 1.05; H 1.84 -1.61 -2.07; H -0.78 1.20 2.95; Si 0.36 0.03 -3.29; H 3.30 -0.15 -0.34; H 2.83 0.68 -1.83; H 1.72 2.84 0.93; N -2.82 -1.87 -0.81; C -1.23 2.09 2.51"}, "hops": [{"top_eV": 2.23, "neighbours_at_the_top_Å": "H 1.97, N 2.21, H 2.22, H 2.26, H 2.38, H 2.47, H 2.58, H 2.81", "next_site_eV": 1.88, "neighbours_there_Å": "H 1.98, N 2.17, H 2.30, H 2.32, H 2.36, H 2.46, Si 2.96", "guest_moves_Å": 3.9, "film's_largest_move_Å": 5.1, "lesser_sites_passed": 1}, {"top_eV": 2.05, "top_is": "the highest point of a pull or a band, as no saddle converged", "neighbours_at_the_top_Å": "H 1.98, N 2.19, H 2.23, H 2.27, H 2.43, H 2.50", "next_site_eV": 1.23, "neighbours_there_Å": "H 1.98, N 2.17, H 2.35, H 2.38, H 2.47, N 2.53, H 2.55, H 2.69", "guest_moves_Å": 2.3, "film's_largest_move_Å": 4.4, "lesser_sites_passed": 1}, {"top_eV": 2.08, "neighbours_at_the_top_Å": "H 2.04, H 2.09, N 2.24, H 2.33, H 2.48, N 2.54, H 2.80", "next_site_eV": 1.69, "neighbours_there_Å": "H 2.00, H 2.15, N 2.26, H 2.30, H 2.33, H 2.44, H 2.47, N 2.47", "guest_moves_Å": 1.8, "film's_largest_move_Å": 1.2}, {"top_eV": 3.21, "neighbours_at_the_top_Å": "H 1.98, H 2.11, H 2.13, N 2.46, N 3.10, N 3.15", "next_site_eV": 2.04, "neighbours_there_Å": "H 1.93, N 2.33, N 2.46, H 2.56, H 2.56, H 2.59, N 2.92", "guest_moves_Å": 4.8, "film's_largest_move_Å": 3.5, "lesser_sites_passed": 2}, {"top_eV": 2.85, "neighbours_at_the_top_Å": "H 1.91, N 2.35, H 2.44, H 2.47, H 2.51, H 2.52, N 3.19", "next_site_eV": 2.35, "neighbours_there_Å": "H 1.95, H 2.28, N 2.38, H 2.46, N 2.55, N 2.57, H 2.66", "guest_moves_Å": 2.1, "film's_largest_move_Å": 1.4}], "film's_bonds_changed_at_the_end": "none", "lasting_change_in_the_film_eV": 0.89}}}, "doubts": ["Some of these results are doubtful; see the notes after them."], "notes_on_the_results": {"doubts": ["In cell 1 the guest leaves the film damaged, so a lower way probably exists, which may be a collective one.", "In cell 2 the guest leaves the film damaged, so a lower way probably exists, which may be a collective one.", "In the single step over the highest top in cell 3, one of the film's atoms moves 1.8 Å, and the guest only 0.4 Å. That may be what frees the guest, or a lower chain may avoid it.", "In cell 4 the guest leaves the film damaged, so a lower way probably exists, which may be a collective one."]}, "run_times": ["further relaxations at one charge, in r²SCAN at the searches' cutoff, in our DFT code, 4 runs (141 atoms): 948 to 1,980 s each on 8 vCPUs (AMD EPYC).", "a stretch of the search for hops, in r²SCAN at the searches' cutoff, in our DFT code, 13 runs (141 atoms): 186 to 7,493 s each on 8 vCPUs (AMD EPYC, Intel Xeon).", "searches for saddles and their ends with a learned potential, and not DFT, 8 runs (141 atoms): 377 to 947 s each on one shared H100.", "saddles from proposed paths, in r²SCAN at the searches' cutoff, in our DFT code, 4 runs (141 atoms): 4,164 to 7,096 s each on 8 vCPUs (AMD EPYC).", "a stretch of the search for hops, in r²SCAN at the searches' cutoff, in our DFT code, 9 runs (141 atoms): 423 to 9,013 s each on 16 vCPUs (AMD EPYC, Intel Xeon, Intel Xeon 6975P-C, Intel Xeon Platinum 8375C, Intel Xeon Platinum 8488C).", "single points in r²SCAN, with the search for lower states, in our DFT code, 16 runs (140 to 141 atoms): 76 to 2,084 s each on 8 vCPUs (AMD EPYC, AMD EPYC 9755, Intel Xeon).", "single points in r²SCAN, then r²SCAN+rVV10, then PBEsol, with the search for lower states, in our DFT code, 10 runs (141 atoms): 129 to 358 s each on 8 vCPUs (AMD EPYC, Intel Xeon).", "single points in HSE06, then DD-PBE0, with the search for lower states, in our DFT code, 7 runs (141 atoms): 26 to 28 s each on one H100.", "relaxations of the film with the guest taken out, in r²SCAN at the searches' cutoff, in our DFT code, 4 runs (140 atoms): 353 to 1,072 s each on 4 vCPUs (AMD EPYC, Intel Xeon).", "a stretch of the search for hops, in r²SCAN at the searches' cutoff, in our DFT code (141 atoms): 2,991 s on one H100.", "single points in HSE06, then DD-PBE0, with the search for lower states, in our DFT code, 3 runs (141 atoms): 23 to 31 s each on one H200.", "bands that could complete a lower chain, in r²SCAN at the searches' cutoff, in our DFT code (141 atoms): 45 s on one H100."]}